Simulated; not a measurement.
{"material": "amorphous Hf₀.₉In₀.₁O₁.₉₅ on Si", "family": "amorphous insulators on silicon, germanium and other cubic channels", "design": {"channel": "Si", "host": "Hf", "guest": "In", "share": 0.1, "nitrogen": 0}, "what": "one periodic stack of amorphous Hf₀.₉In₀.₁O₁.₉₅ and Si(001), with two interfaces", "formula": "Hf34In4O90Si88", "method": "A stack is periodic, with two abrupt interfaces on Si(001), and has no native oxide, interlayer, hydrogen or fixed charge. The insulator has just enough extra anions to take the electrons of the faces' cut bonds. The insulator was melted and quenched between the faces by the learned potential PET-MAD, with every mass set to 25 u, under restraints that keep the channel whole, its back bonds free of anions, the anions apart and the film unpolarised. Then r²SCAN relaxed it for up to about eight steps at one k-point, with the channel's inner planes held, and lined up the two sides by the potentials at their atoms. The insulator's edges are medians over 6 cells of the glass alone, which PET-MAD quenched and r²SCAN relaxed. They are from PBE0 with 1/ε∞ of exact exchange, in one snapshot of PET-MAD's zero-point and 300 K vibrations. The channel's edges are HSE06's at r²SCAN's lattice, with the valence edge raised as spin–orbit coupling raises r²SCAN's. The code is our DFT code, but for the channel's lattice and spin–orbit shift and the glass's ε∞, which are VASP's.", "check_against_measurements": {"summary": "This method failed its check, against internal photoemission from one group on 12 channels and photoemission from seven groups on silicon. Between channels, a change in the insulator's conduction edge over the channel's valence edge was 0.68 eV off (root mean square), where 0.5 was allowed and predicting no change gives 0.70. A change of insulator was 0.69 eV off for electrons, against 0.64, and 0.87 for holes, against 0.92. Without silica, both were about twice as far off as predicting no change. Against internal photoemission, the conduction edges of insulators other than silica lay 0.5 eV too low on silicon, on average, and 0.5 eV too high on germanium. Barriers for holes were 0.7 eV too high on average, and Al₂O₃'s and HfO₂'s on silicon 0.9 to 2.3 eV too high. Nine of the alloy channels weren't compared, SiGe among them. The channel's gap, which the barrier for electrons subtracts, is unchecked, as are the density, the permittivity and the bonds.", "properties": {}}, "caveats": ["The potential feels no long-range field, and it sets where the ions near the interface end up, and so the interface's dipole. Melting eight pairs again in r²SCAN moved their mean barriers by up to 0.7 eV, and the standard errors leave that out.", "A stack has a gap if r²SCAN gives it over 0.3 eV at its one k-point. The others are averaged in, and the mean is unsound if they are the majority.", "By our own rule, a cell is partly crystallised if its cations' strongest Bragg peak is over half a perfect crystal's. Glassy ones have 0.15 to 0.4 of it, and some lie between.", "The hybrid's gaps of these glasses can miss those of real films by about 2 eV either way. Silica's is 9.9 eV against a measured 8.9 (Afanas'ev and Stesmans, 2000)."], "against_photoemission": "This very pair wasn't compared. In the check's HfO₂ on Si, the insulator's conduction edge over the channel's valence edge is 0.65 eV below the median of 3 series of measurements (whose values span 0.1 eV), and the barrier for holes is 1.12 eV above the median of 6 series of measurements (whose values span 0.6 eV). In the check's Hf₀.₉Si₀.₁O₂ on Si, the insulator's conduction edge over the channel's valence edge is 0.25 eV below one group's measured value, and the barrier for holes is 0.63 eV above one group's measured value. This design may miss by another amount.", "this_stack": {"electron_barrier_ev": 0.955, "hole_barrier_ev": 3.629, "r2scan_gap_at_one_k_point_ev": 1.063}, "mean_of_all_stacks": {"electron_barrier_ev": 1.417, "hole_barrier_ev": 3.167, "percent_with_a_gap": 50.0}, "partly_crystallised": false, "strongest_bragg_peak_of_the_cations": 0.226, "mean_atom_of_the_channel_faces": {"bonds_to_insulator_anions": 2.0, "bonds_to_insulator_cations": 0.0, "bonds_along_the_face": 0.0, "share_with_under_four_bonds": 0.0}, "largest_force_left_ev_angstrom": 0.061, "quench_ps": 13.8, "structure_from_learned_potential": {"lattice_angstrom": [[10.88, 0.0, 0.0], [0.0, 10.88, 0.0], [0.0, 0.0, 30.435]], "sites_fractional": [["Si", 0.026, 0.0224, 0.4457], ["Si", 0.2223, 0.2393, 0.4487], ["Si", 0.9711, 0.4772, 0.4493], ["Si", 0.2614, 0.7656, 0.4454], ["Si", 0.4778, 0.968, 0.4488], ["Si", 0.767, 0.2648, 0.4501], ["Si", 0.5277, 0.5116, 0.4481], ["Si", 0.7219, 0.7327, 0.446], ["Si", 0.1154, 0.3747, 0.4028], ["Si", 0.3756, 0.128, 0.4078], ["Si", 0.1256, 0.8769, 0.4005], ["Si", 0.3731, 0.616, 0.4053], ["Si", 0.6302, 0.3715, 0.4026], ["Si", 0.8732, 0.1242, 0.4044], ["Si", 0.6181, 0.8712, 0.4005], ["Si", 0.8714, 0.6248, 0.4046], ["Si", 0.9958, 0.2476, 0.3575], ["Si", 0.2542, 0.004, 0.3583], ["Si", 0.9972, 0.7491, 0.3587], ["Si", 0.2472, 0.4967, 0.359], ["Si", 0.4988, 0.2487, 0.3597], ["Si", 0.7491, 0.9986, 0.3588], ["Si", 0.4937, 0.7437, 0.3575], ["Si", 0.7507, 0.5005, 0.3577], ["Si", 0.125, 0.125, 0.3128], ["Si", 0.375, 0.375, 0.3128], ["Si", 0.125, 0.625, 0.3128], ["Si", 0.375, 0.875, 0.3128], ["Si", 0.625, 0.125, 0.3128], ["Si", 0.875, 0.375, 0.3128], ["Si", 0.625, 0.625, 0.3128], ["Si", 0.875, 0.875, 0.3128], ["Si", 0.0, 0.0, 0.2681], ["Si", 0.25, 0.25, 0.2681], ["Si", 0.0, 0.5, 0.2681], ["Si", 0.25, 0.75, 0.2681], ["Si", 0.5, 0.0, 0.2681], ["Si", 0.75, 0.25, 0.2681], ["Si", 0.5, 0.5, 0.2681], ["Si", 0.75, 0.75, 0.2681], ["Si", 0.125, 0.375, 0.2234], ["Si", 0.375, 0.125, 0.2234], ["Si", 0.125, 0.875, 0.2234], ["Si", 0.375, 0.625, 0.2234], ["Si", 0.625, 0.375, 0.2234], ["Si", 0.875, 0.125, 0.2234], ["Si", 0.625, 0.875, 0.2234], ["Si", 0.875, 0.625, 0.2234], ["Si", 0.0, 0.25, 0.1787], ["Si", 0.25, 0.0, 0.1787], ["Si", 0.0, 0.75, 0.1787], ["Si", 0.25, 0.5, 0.1787], ["Si", 0.5, 0.25, 0.1787], ["Si", 0.75, 0.0, 0.1787], ["Si", 0.5, 0.75, 0.1787], ["Si", 0.75, 0.5, 0.1787], ["Si", 0.125, 0.125, 0.134], ["Si", 0.375, 0.375, 0.134], ["Si", 0.125, 0.625, 0.134], ["Si", 0.375, 0.875, 0.134], ["Si", 0.625, 0.125, 0.134], ["Si", 0.875, 0.375, 0.134], ["Si", 0.625, 0.625, 0.134], ["Si", 0.875, 0.875, 0.134], ["Si", 0.9981, 0.0022, 0.0874], ["Si", 0.2493, 0.2496, 0.088], ["Si", 0.0033, 0.4982, 0.0905], ["Si", 0.2446, 0.7569, 0.0889], ["Si", 0.5043, 0.9918, 0.0893], ["Si", 0.7442, 0.2539, 0.0899], ["Si", 0.4983, 0.5008, 0.0885], ["Si", 0.7487, 0.7509, 0.0878], ["Si", 0.1237, 0.3768, 0.0429], ["Si", 0.3753, 0.115, 0.0473], ["Si", 0.1218, 0.8799, 0.0403], ["Si", 0.3695, 0.628, 0.0462], ["Si", 0.6206, 0.3756, 0.0428], ["Si", 0.8649, 0.1279, 0.0452], ["Si", 0.6241, 0.8691, 0.0394], ["Si", 0.8785, 0.6225, 0.0471], ["Si", 0.9652, 0.2784, 0.0032], ["Si", 0.2749, 0.9827, 0.9964], ["Si", 0.014, 0.7267, 0.9998], ["Si", 0.2285, 0.5277, 0.0003], ["Si", 0.5136, 0.2198, 0.0033], ["Si", 0.7277, 0.0223, 0.9969], ["Si", 0.4692, 0.7614, 0.9966], ["Si", 0.7677, 0.4885, 0.0019], ["O", 0.0135, 0.2032, 0.8616], ["Hf", 0.8916, 0.4639, 0.678], ["O", 0.9451, 0.094, 0.6752], ["O", 0.5534, 0.3926, 0.5791], ["O", 0.3863, 0.9592, 0.7112], ["O", 0.787, 0.6098, 0.7012], ["O", 0.4911, 0.5711, 0.8731], ["Hf", 0.1667, 0.6138, 0.7364], ["In", 0.5199, 0.1225, 0.805], ["O", 0.0223, 0.2098, 0.9612], ["Hf", 0.571, 0.9145, 0.7179], ["O", 0.3015, 0.5038, 0.9542], ["Hf", 0.4173, 0.2402, 0.8982], ["O", 0.5772, 0.0783, 0.6802], ["In", 0.8462, 0.2968, 0.7903], ["O", 0.2638, 0.7433, 0.6207], ["O", 0.713, 0.5698, 0.9616], ["O", 0.3738, 0.9498, 0.7961], ["Hf", 0.9522, 0.2104, 0.6102], ["Hf", 0.6548, 0.8781, 0.5372], ["Hf", 0.0114, 0.0337, 0.8258], ["O", 0.4341, 0.1989, 0.7485], ["O", 0.0127, 0.5312, 0.4964], ["Hf", 0.3667, 0.3594, 0.7676], ["O", 0.5069, 0.4501, 0.4969], ["Hf", 0.7479, 0.8696, 0.8048], ["O", 0.3679, 0.8679, 0.4549], ["O", 0.5891, 0.0273, 0.5773], ["O", 0.7453, 0.4669, 0.7867], ["O", 0.7146, 0.7864, 0.8794], ["O", 0.7559, 0.902, 0.6908], ["O", 0.5382, 0.7508, 0.5457], ["Hf", 0.3966, 0.1345, 0.6819], ["O", 0.6382, 0.9958, 0.776], ["O", 0.0258, 0.9735, 0.8964], ["O", 0.0923, 0.5491, 0.6759], ["Hf", 0.2435, 0.3928, 0.6557], ["O", 0.8411, 0.9748, 0.8478], ["Hf", 0.3375, 0.6101, 0.9038], ["O", 0.9351, 0.3543, 0.7303], ["O", 0.0549, 0.0899, 0.5816], ["O", 0.8972, 0.5955, 0.6222], ["O", 0.1199, 0.0146, 0.73], ["O", 0.1342, 0.889, 0.8132], ["O", 0.9527, 0.4135, 0.8333], ["O", 0.3685, 0.5635, 0.5499], ["O", 0.8974, 0.9104, 0.7697], ["O", 0.2458, 0.0384, 0.9475], ["In", 0.7063, 0.0179, 0.6349], ["Hf", 0.5635, 0.4389, 0.6469], ["Hf", 0.407, 0.0397, 0.5627], ["O", 0.7631, 0.5582, 0.5402], ["O", 0.9571, 0.7175, 0.8618], ["O", 0.3151, 0.725, 0.7098], ["Hf", 0.6393, 0.6395, 0.9083], ["O", 0.714, 0.2041, 0.4946], ["Hf", 0.8718, 0.5782, 0.8269], ["O", 0.9852, 0.9579, 0.4916], ["O", 0.7489, 0.8542, 0.595], ["O", 0.3579, 0.0715, 0.6221], ["O", 0.4431, 0.2052, 0.5405], ["O", 0.9462, 0.7704, 0.9555], ["O", 0.8675, 0.3834, 0.9858], ["O", 0.7582, 0.8119, 0.4895], ["O", 0.6211, 0.6264, 0.4642], ["Hf", 0.6437, 0.5953, 0.75], ["O", 0.1972, 0.3283, 0.7919], ["O", 0.198, 0.5405, 0.8645], ["Hf", 0.1311, 0.7078, 0.8356], ["O", 0.5069, 0.483, 0.7816], ["O", 0.3706, 0.8704, 0.9856], ["O", 0.2747, 0.4672, 0.7236], ["O", 0.3732, 0.5206, 0.6387], ["Hf", 0.9363, 0.5207, 0.556], ["O", 0.8695, 0.3701, 0.4619], ["Hf", 0.5982, 0.4086, 0.837], ["O", 0.5403, 0.5632, 0.6963], ["In", 0.6388, 0.2275, 0.5543], ["O", 0.9313, 0.3487, 0.57], ["O", 0.2531, 0.7099, 0.7853], ["O", 0.778, 0.6941, 0.7899], ["O", 0.5851, 0.7685, 0.7583], ["O", 0.9687, 0.1546, 0.7761], ["O", 0.5657, 0.3378, 0.8961], ["Hf", 0.4135, 0.6886, 0.6589], ["O", 0.4852, 0.7008, 0.9461], ["O", 0.1979, 0.0814, 0.8519], ["O", 0.2253, 0.2304, 0.6938], ["O", 0.6728, 0.247, 0.814], ["O", 0.1291, 0.1254, 0.4638], ["O", 0.5648, 0.8011, 0.6626], ["Hf", 0.1242, 0.3578, 0.8482], ["O", 0.7311, 0.5257, 0.8683], ["Hf", 0.75, 0.7309, 0.6463], ["Hf", 0.3579, 0.3735, 0.5429], ["O", 0.1114, 0.5787, 0.5808], ["O", 0.9316, 0.8104, 0.6535], ["O", 0.7838, 0.971, 0.9511], ["O", 0.621, 0.1245, 0.9857], ["O", 0.425, 0.252, 0.9627], ["O", 0.0408, 0.6043, 0.7874], ["O", 0.0617, 0.8003, 0.5747], ["O", 0.2306, 0.285, 0.8979], ["Hf", 0.5863, 0.5712, 0.5474], ["O", 0.2044, 0.7245, 0.4922], ["O", 0.2718, 0.9248, 0.5441], ["O", 0.7748, 0.166, 0.6008], ["O", 0.2717, 0.7742, 0.8806], ["O", 0.4531, 0.0697, 0.871], ["O", 0.094, 0.7819, 0.7126], ["Hf", 0.1133, 0.1317, 0.9142], ["O", 0.5281, 0.9834, 0.4997], ["O", 0.0323, 0.3226, 0.6558], ["O", 0.1233, 0.6292, 0.9854], ["O", 0.4343, 0.3127, 0.6654], ["O", 0.2609, 0.3183, 0.4918], ["O", 0.4277, 0.3016, 0.8301], ["Hf", 0.8745, 0.8705, 0.9074], ["Hf", 0.3121, 0.9496, 0.8554], ["Hf", 0.9572, 0.9188, 0.7078], ["O", 0.6181, 0.6057, 0.6149], ["Hf", 0.0499, 0.1999, 0.7152], ["O", 0.2519, 0.3394, 0.5939], ["Hf", 0.0912, 0.9518, 0.5441], ["Hf", 0.0689, 0.7006, 0.6345], ["O", 0.7387, 0.385, 0.6589], ["Hf", 0.2403, 0.6904, 0.5552], ["Hf", 0.2502, 0.8809, 0.7488]]}, "structure_after_r2scan": {"lattice_angstrom": [[10.88, 0.0, 0.0], [0.0, 10.88, 0.0], [0.0, 0.0, 30.435]], "sites_fractional": [["Si", 0.0287, 0.0227, 0.4451], ["Si", 0.2255, 0.2382, 0.4482], ["Si", 0.9738, 0.4769, 0.4474], ["Si", 0.2639, 0.7688, 0.4443], ["Si", 0.4812, 0.9687, 0.4478], ["Si", 0.7706, 0.2661, 0.4484], ["Si", 0.5307, 0.5133, 0.4466], ["Si", 0.7247, 0.7324, 0.4447], ["Si", 0.1182, 0.3733, 0.4025], ["Si", 0.3788, 0.1286, 0.4077], ["Si", 0.1269, 0.878, 0.4], ["Si", 0.3736, 0.6165, 0.4055], ["Si", 0.6318, 0.3724, 0.4019], ["Si", 0.8757, 0.1238, 0.4041], ["Si", 0.6204, 0.8714, 0.4], ["Si", 0.8741, 0.6251, 0.404], ["Si", 0.997, 0.2479, 0.3571], ["Si", 0.2558, 0.0051, 0.358], ["Si", 0.9985, 0.7501, 0.358], ["Si", 0.2484, 0.497, 0.3586], ["Si", 0.4997, 0.2495, 0.359], ["Si", 0.7505, 0.9992, 0.3583], ["Si", 0.4943, 0.744, 0.3573], ["Si", 0.752, 0.5016, 0.3571], ["Si", 0.125, 0.125, 0.3128], ["Si", 0.375, 0.375, 0.3128], ["Si", 0.125, 0.625, 0.3128], ["Si", 0.375, 0.875, 0.3128], ["Si", 0.625, 0.125, 0.3128], ["Si", 0.875, 0.375, 0.3128], ["Si", 0.625, 0.625, 0.3128], ["Si", 0.875, 0.875, 0.3128], ["Si", 0.0, 0.0, 0.2681], ["Si", 0.25, 0.25, 0.2681], ["Si", 0.0, 0.5, 0.2681], ["Si", 0.25, 0.75, 0.2681], ["Si", 0.5, 0.0, 0.2681], ["Si", 0.75, 0.25, 0.2681], ["Si", 0.5, 0.5, 0.2681], ["Si", 0.75, 0.75, 0.2681], ["Si", 0.125, 0.375, 0.2234], ["Si", 0.375, 0.125, 0.2234], ["Si", 0.125, 0.875, 0.2234], ["Si", 0.375, 0.625, 0.2234], ["Si", 0.625, 0.375, 0.2234], ["Si", 0.875, 0.125, 0.2234], ["Si", 0.625, 0.875, 0.2234], ["Si", 0.875, 0.625, 0.2234], ["Si", 0.0, 0.25, 0.1787], ["Si", 0.25, 0.0, 0.1787], ["Si", 0.0, 0.75, 0.1787], ["Si", 0.25, 0.5, 0.1787], ["Si", 0.5, 0.25, 0.1787], ["Si", 0.75, 0.0, 0.1787], ["Si", 0.5, 0.75, 0.1787], ["Si", 0.75, 0.5, 0.1787], ["Si", 0.125, 0.125, 0.134], ["Si", 0.375, 0.375, 0.134], ["Si", 0.125, 0.625, 0.134], ["Si", 0.375, 0.875, 0.134], ["Si", 0.625, 0.125, 0.134], ["Si", 0.875, 0.375, 0.134], ["Si", 0.625, 0.625, 0.134], ["Si", 0.875, 0.875, 0.134], ["Si", 0.9989, 0.0024, 0.0875], ["Si", 0.2497, 0.2503, 0.0883], ["Si", 0.0042, 0.4986, 0.0902], ["Si", 0.246, 0.7563, 0.0889], ["Si", 0.5049, 0.9921, 0.0894], ["Si", 0.7458, 0.2531, 0.0896], ["Si", 0.4997, 0.5001, 0.0885], ["Si", 0.7498, 0.7507, 0.0881], ["Si", 0.127, 0.3783, 0.0423], ["Si", 0.3779, 0.1183, 0.0476], ["Si", 0.1237, 0.8809, 0.0405], ["Si", 0.3731, 0.6292, 0.046], ["Si", 0.6231, 0.3768, 0.0425], ["Si", 0.8692, 0.1293, 0.0446], ["Si", 0.628, 0.8709, 0.0394], ["Si", 0.8803, 0.6247, 0.0469], ["Si", 0.9685, 0.2811, 0.0028], ["Si", 0.279, 0.9841, 0.9983], ["Si", 0.0167, 0.7285, 0.9998], ["Si", 0.2314, 0.5314, 0.0003], ["Si", 0.5183, 0.2203, 0.0035], ["Si", 0.7315, 0.0244, 0.9973], ["Si", 0.4728, 0.7653, 0.9975], ["Si", 0.7714, 0.4892, 0.0023], ["O", 0.0294, 0.2092, 0.8602], ["Hf", 0.9029, 0.4674, 0.6758], ["O", 0.9553, 0.0969, 0.6727], ["O", 0.5627, 0.3973, 0.5774], ["O", 0.3985, 0.9654, 0.7103], ["O", 0.8005, 0.6135, 0.6999], ["O", 0.5007, 0.572, 0.8742], ["Hf", 0.1779, 0.6181, 0.7356], ["In", 0.536, 0.132, 0.8039], ["O", 0.0261, 0.2169, 0.9597], ["Hf", 0.5826, 0.9201, 0.7164], ["O", 0.3048, 0.5093, 0.9537], ["Hf", 0.4322, 0.245, 0.8978], ["O", 0.5891, 0.0839, 0.6789], ["In", 0.8632, 0.303, 0.7894], ["O", 0.2758, 0.7461, 0.6204], ["O", 0.7187, 0.5705, 0.9613], ["O", 0.3839, 0.9526, 0.7945], ["Hf", 0.9642, 0.2137, 0.6076], ["Hf", 0.6636, 0.8824, 0.5354], ["Hf", 0.0253, 0.0411, 0.8269], ["O", 0.4471, 0.2075, 0.7481], ["O", 0.0191, 0.5324, 0.494], ["Hf", 0.3818, 0.3683, 0.7677], ["O", 0.512, 0.4505, 0.4956], ["Hf", 0.7604, 0.8749, 0.803], ["O", 0.3715, 0.869, 0.4551], ["O", 0.5981, 0.0304, 0.5767], ["O", 0.7616, 0.4722, 0.7854], ["O", 0.7237, 0.7916, 0.8801], ["O", 0.7663, 0.9069, 0.6886], ["O", 0.5478, 0.7553, 0.5453], ["Hf", 0.4087, 0.1404, 0.6809], ["O", 0.648, 0.0008, 0.775], ["O", 0.0329, 0.9829, 0.8968], ["O", 0.1096, 0.5518, 0.6735], ["Hf", 0.2549, 0.3985, 0.655], ["O", 0.8547, 0.9771, 0.846], ["Hf", 0.3484, 0.6167, 0.9047], ["O", 0.9475, 0.3585, 0.7285], ["O", 0.068, 0.0967, 0.578], ["O", 0.9092, 0.5971, 0.6207], ["O", 0.1315, 0.0173, 0.7265], ["O", 0.1439, 0.8947, 0.8114], ["O", 0.9649, 0.419, 0.8336], ["O", 0.3768, 0.5691, 0.5484], ["O", 0.9047, 0.9138, 0.7663], ["O", 0.2498, 0.0443, 0.9501], ["In", 0.7183, 0.0233, 0.6332], ["Hf", 0.5755, 0.4433, 0.645], ["Hf", 0.4177, 0.0434, 0.5619], ["O", 0.7726, 0.5608, 0.5393], ["O", 0.9701, 0.7231, 0.8609], ["O", 0.328, 0.7302, 0.7091], ["Hf", 0.6481, 0.6444, 0.9089], ["O", 0.72, 0.2035, 0.4932], ["Hf", 0.8851, 0.5844, 0.8267], ["O", 0.9877, 0.958, 0.4912], ["O", 0.758, 0.857, 0.5935], ["O", 0.3694, 0.0767, 0.6215], ["O", 0.449, 0.2102, 0.5404], ["O", 0.9504, 0.7725, 0.9548], ["O", 0.8707, 0.3855, 0.985], ["O", 0.7633, 0.8112, 0.4882], ["O", 0.6237, 0.6274, 0.4643], ["Hf", 0.6585, 0.6, 0.749], ["O", 0.2135, 0.3411, 0.7932], ["O", 0.2091, 0.5479, 0.8643], ["Hf", 0.1438, 0.7145, 0.8348], ["O", 0.5228, 0.4909, 0.7814], ["O", 0.3741, 0.8731, 0.9852], ["O", 0.2896, 0.473, 0.7231], ["O", 0.3861, 0.5245, 0.6377], ["Hf", 0.9472, 0.5253, 0.5538], ["O", 0.8721, 0.3715, 0.4612], ["Hf", 0.6134, 0.4149, 0.8373], ["O", 0.5552, 0.5661, 0.695], ["In", 0.6468, 0.2319, 0.5526], ["O", 0.9449, 0.3543, 0.5687], ["O", 0.2642, 0.7141, 0.7841], ["O", 0.7901, 0.6987, 0.7894], ["O", 0.6005, 0.7737, 0.7562], ["O", 0.9848, 0.1589, 0.7748], ["O", 0.5823, 0.3395, 0.8956], ["Hf", 0.4253, 0.6915, 0.6583], ["O", 0.4923, 0.7057, 0.9465], ["O", 0.2107, 0.0814, 0.8529], ["O", 0.2368, 0.235, 0.6927], ["O", 0.6878, 0.2545, 0.8131], ["O", 0.1335, 0.1236, 0.4647], ["O", 0.5751, 0.8048, 0.6615], ["Hf", 0.1382, 0.3674, 0.849], ["O", 0.7413, 0.5345, 0.8674], ["Hf", 0.7599, 0.7343, 0.6444], ["Hf", 0.3641, 0.3781, 0.541], ["O", 0.1206, 0.5905, 0.5773], ["O", 0.9417, 0.8103, 0.6526], ["O", 0.7898, 0.9755, 0.9513], ["O", 0.6238, 0.1245, 0.985], ["O", 0.4337, 0.2553, 0.9618], ["O", 0.0529, 0.6091, 0.7868], ["O", 0.0736, 0.8132, 0.5756], ["O", 0.2441, 0.2888, 0.8969], ["Hf", 0.5953, 0.5749, 0.5448], ["O", 0.2055, 0.7319, 0.4917], ["O", 0.2845, 0.9235, 0.5444], ["O", 0.7865, 0.1704, 0.5981], ["O", 0.285, 0.78, 0.8791], ["O", 0.4671, 0.0756, 0.8693], ["O", 0.1054, 0.7844, 0.7117], ["Hf", 0.1249, 0.1385, 0.9152], ["O", 0.5335, 0.9858, 0.4988], ["O", 0.0418, 0.3247, 0.6541], ["O", 0.1252, 0.6308, 0.9849], ["O", 0.4478, 0.3164, 0.6637], ["O", 0.2646, 0.3187, 0.4913], ["O", 0.4417, 0.3105, 0.83], ["Hf", 0.8821, 0.8778, 0.9078], ["Hf", 0.3283, 0.9534, 0.8543], ["Hf", 0.9687, 0.9216, 0.7058], ["O", 0.628, 0.6097, 0.6131], ["Hf", 0.0605, 0.2023, 0.7128], ["O", 0.2607, 0.3467, 0.5932], ["Hf", 0.1031, 0.9568, 0.5411], ["Hf", 0.0809, 0.7047, 0.6322], ["O", 0.7504, 0.3884, 0.6575], ["Hf", 0.2549, 0.7016, 0.5537], ["Hf", 0.2614, 0.8855, 0.7473]]}, "definitions": "The barrier for holes is the channel's valence edge less the insulator's, and that for electrons is the insulator's conduction edge less the channel's. By our own rule, the glass's valence edge passes over one filled level for every 20 anions, which in oxides usually puts it 0.2 to 0.7 eV under the highest, and with nitrogen can put it further. Its conduction edge passes over up to as many empty levels that are spread over fewer than ten atoms.", "run_times": ["r²SCAN and HSE06 on the channel's crystal in our DFT code (8 atoms): 26 s on 16 vCPUs (Intel Xeon).", "melt, quench and vibrations of the glass with PET-MAD, 6 runs (106 atoms): 1,585 to 1,782 s each on 4 vCPUs (AMD EPYC, Intel Xeon).", "r²SCAN relaxation of the glass in our DFT code, 6 runs (106 atoms): 212 to 595 s each on 16 vCPUs (AMD EPYC).", "levels of the glass in our DFT code, once with HSE06 and twice with dielectric-dependent PBE0, 6 runs (106 atoms): 540 to 1,050 s each on 16 vCPUs (AMD EPYC).", "melt and quench of the insulator on the channel with PET-MAD, 10 runs (216 atoms): 1,036 to 1,395 s each on 16 vCPUs (AMD EPYC).", "r²SCAN relaxation of the stack in our DFT code, 10 runs (216 atoms): 170 to 409 s each on 16 vCPUs (AMD EPYC, Intel Xeon)."]}